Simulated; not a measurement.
{"formula": "CaRhZnGa2", "space_group": "I-4m2", "property": "Bader charges", "method": {"name": "r²SCAN, with Bader's analysis of the density", "program": "our DFT code", "known_error": "In our tests on over 100 crystals, our DFT code's and VASP's mean charges of an element differed by 0.01 e in the median, and by about 0.3 e at most, in perchlorates, where our DFT code's match a calculation with all the electrons."}, "notes": ["A Bader charge is not an oxidation state: in a salt it's usually smaller, and in an alloy it also counts how the atoms share the space.", "Our own script averages the atoms' charges, and gives any maximum of the density on a bond between two like atoms of a non-metal or metalloid to those atoms.", "Electrons between the atoms, as in an electride, count as an atom's unless the density has a maximum there."], "values": {"mean_charges_e": {"Ca": 1.41, "Rh": -0.9, "Zn": -0.02, "Ga": -0.25}, "mean_basin_volumes_Å3": {"Ca": 13.9, "Rh": 22.5, "Zn": 16.1, "Ga": 19.4}}, "structure": {"cell": {"a": 4.122, "c": 10.741}, "sites": [["Ca", "2a", 0, 0, 0], ["Rh", "2c", 0, 0.5, 0.25], ["Zn", "2d", 0, 0.5, 0.75], ["Ga", "4e", 0, 0, 0.3812]], "relaxed_in": "r²SCAN", "starting_structure": "a calculated one from the Open Quantum Materials Database"}, "ground_state": {"method": "r²SCAN", "program": "our DFT code", "energy_above_hull_meV_per_atom": 75, "magnetic_order": "none"}, "run_times": {"this_property": ["Our DFT code, r²SCAN single point with Bader charges (5 atoms, 972 k-points): 21 s on 4 vCPUs (AMD EPYC)."]}}